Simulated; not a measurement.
{"formula": "Y2Fe17C2", "space_group": "C2/m", "property": "Bader charges", "method": {"name": "r²SCAN, with Bader's analysis of the density", "program": "our DFT code", "known_error": "In our tests on over 100 crystals, our DFT code's and VASP's mean charges of an element differed by 0.01 e in the median, and by about 0.3 e at most, in perchlorates, where our DFT code's match a calculation with all the electrons."}, "notes": ["Sites are numbered by element in the order of the structure's list, and are given only where an element's atoms differ by 0.05 e or more.", "A Bader charge is not an oxidation state: in a salt it's usually smaller, and in an alloy it also counts how the atoms share the space.", "Our own script averages the atoms' charges, and gives any maximum of the density on a bond between two like atoms of a non-metal or metalloid to those atoms.", "Electrons between the atoms, as in an electride, count as an atom's unless the density has a maximum there.", "The remaining notes are on the crystal's structure and ground state.", "r²SCAN puts the magnetic metals Cr, Fe and Co too low in energy beside many of their compounds, so one that has been made can seem unstable, most of all where that element is among its competing phases.", "r²SCAN can give a metal moments that are too large, or that the real one lacks, and can choose the wrong order."], "structure": {"cell": {"a": 9.693, "b": 8.642, "c": 6.513, "beta": 98.36}, "sites": [["Y", "4i", 0.343, 0, 0.1611], ["Fe", "2a", 0, 0, 0], ["Fe", "4f", 0.25, 0.25, 0.5], ["Fe", "4h", 0, 0.292, 0.5], ["Fe", "4i", 0.0968, 0, 0.4047], ["Fe", "4i", 0.3445, 0, 0.6462], ["Fe", "8j", 0.0973, 0.2457, 0.1581], ["Fe", "8j", 0.1415, 0.1429, 0.782], ["C", "4e", 0.25, 0.25, 0]], "relaxed_in": "r²SCAN", "starting_structure": "a calculated one from the Materials Project"}, "values": {"mean_charges_e": {"Y": 1.74, "Fe": -0.04, "C": -1.43}, "charges_of_unlike_sites_e": {"Fe1": -0.09, "Fe2": -0.18, "Fe3": -0.18, "Fe4": 0.08, "Fe5": -0.2, "Fe6": 0.03, "Fe7": 0.08}, "mean_basin_volumes_Å3": {"Y": 14.3, "Fe": 12.9, "C": 10.7}}, "ground_state": {"method": "r²SCAN", "program": "our DFT code", "energy_above_hull_meV_per_atom": 50, "magnetic_order": "ferromagnetic"}, "run_times": {"this_property": ["Our DFT code, r²SCAN single point with Bader charges (21 atoms, 336 k-points, spin-polarised): 79 s on 16 vCPUs (AMD EPYC)."]}}